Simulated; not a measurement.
{"fragment": "CH3CH(CH3)NC(C)NCH(CH3)CH3", "formula": "C8H14N2", "face": "CoSi₂(110)", "about": "Part of a network of reactions for the thermal atomic layer deposition of CoSi2 on itself. The slab was cut from the crystal at rev-vdW-DF2's lattice (a = 5.349 Å), and is 7.6 Å thick, with its lowest 60% of atoms held and Co and Si outermost. In rev-vdW-DF2 its surface energy is 16% above that of the lowest face that was tried, (111), at chemical potentials midway between those of the film's equilibria with its two neighbouring solids. In rev-vdW-DF2's tests of this slab with Cl, CO and an adatom, a finer k-mesh than the energies' moved an energy of adsorption by up to 0.03 eV (1.8%), a wider cell (where the site was the same) by 0.02 eV (1.3%), and more held layers by 0.03 eV (1.8%), where the percentages are of those energies' mean size.", "method": "Plane-wave PAW DFT. rev-vdW-DF2 made the structures and vibrations, from starts that learned potentials proposed, and r²SCAN+rVV10, optB88-vdW and RPBE are single points on those structures. optB88-vdW is close kin to rev-vdW-DF2, so their agreement shows little, and RPBE has no dispersion, so it binds large fragments too weakly. A star marks what is adsorbed. Each fragment is alone in its cell on a clean face, where a film that grows is crowded and rough. Energies are electronic, with no zero-point energy unless they say so. The slab is Co40Si80, with its lowest 72 atoms held, in a cell of 1.62 nm² by 25 Å, with a dipole correction. Its k-mesh is 2×2 shifted for structures and 2×2 shifted for energies, which are extrapolated from a Gaussian smearing of 0.2 eV. Each energy had a search for lower electronic states. rev-vdW-DF2's also tested for a magnet, and the other methods have spin only where it found one. Free molecules and solids were relaxed in rev-vdW-DF2 too, in cells and meshes of their own, and each method has one cutoff for them and the slab. Atoms count as bonded within 1.22 times the sum of their covalent radii plus 0.1 Å, and hollows of different stacking aren't told apart. Wavenumbers are with the slab held still, so by the reduced mass the stretch of a bond to one of its atoms is too low, by up to about half where that atom is much the lighter.", "search": "The learned potential PET-MAD relaxed 112 starts, which were made by docking it at random sites. It then tried 96 changes to the lowest. Another learned potential relaxed 144 more starts. DFT relaxed 4 of the proposed structures.", "known_errors": ["Against 9 binding energies of H, O and small molecules on Ru, Rh and Ir, derived from measurements, the mean absolute error was 0.33 eV (29% of the mean size) in rev-vdW-DF2, 0.49 (43%) in r²SCAN+rVV10, 0.33 (29%) in optB88-vdW and 0.29 (25%) in RPBE. In rev-vdW-DF2, all of them were too strong. RPBE's error is mostly that of NH₃ and two alkanes, which it binds too weakly or not at all. In rev-vdW-DF2, 7 differences between them of over 0.2 eV (0.61 on average) were 25% off, and 100% had the right sign. So rev-vdW-DF2 missed our pass mark (0.2 eV and 25%, with differences under 50% off and 85% right in sign). Trends between faces are barely tested. No measured case had a halogen, a precursor or a large ligand, or was on Mo or a compound.", "A random 75 early fragments were searched again, about three times as hard and from another seed. In rev-vdW-DF2 that found a state over 0.1 eV lower (3% of a mean formation energy) in 6 of them, by at most 0.8 eV. The larger ones among them had had about 50 to 65 starts on PET-MAD, where later ones have 112."], "first_starts_that_became_something_else_on_PET-MAD": {"cyclo[C(NCH(CH3)2)CN(CH(CH3)2)]*": 14}, "formation_energy_eV": {"reaction": "8 CH4(g) + 2 NH3(g) → CH3CH(CH3)NC(C)NCH(CH3)CH3* + 12 H2(g)", "rev-vdW-DF2": 6.08, "r²SCAN+rVV10": 6.85, "optB88-vdW": 5.97, "RPBE": 9.72, "range": "3.75 eV, 52% of their mean size (0.88 eV without RPBE)", "signs": "agree"}, "in_rev-vdW-DF2": {"bonded": "C to 1 Co and 1 Si; N to 1 Co and 1 Si; N to 2 Si", "bonds_to_the_slab_Å": {"C1–Si(s)": [1.84], "C1–Co(s)": [1.9], "N3–Si(s)": [1.89], "N3–Co(s)": [2.08], "N14–Si(s)": [1.91, 1.99]}, "own_bonds_Å": {"C1–C2": 1.35, "C2–N3": 1.45, "N3–C4": 1.52, "C4–C6": 1.52, "C4–C10": 1.53, "C2–N14": 1.47, "N14–C15": 1.52, "C15–C17": 1.52, "C15–C21": 1.52}, "bader_charge_e": -2.46, "bader_charges_e": {"C1": -0.94, "C2": 0.5, "N3": -1.27, "C4": 0.3, "C6": 0.01, "C10": 0.01, "N14": -1.47, "C15": 0.28, "C17": 0.02, "C21": 0.01}, "work_function_eV": {"clean": 5.1, "with_it": 4.34}, "d_band_centre_of_the_bonded_atoms_when_clean_eV": -1.15, "largest_move_of_a_slab_atom_Å": 0.16, "wavenumbers_cm-1": "49 76 86 102 133 139 195 206 223 235 240 256 276 291 339 376 392 396 445 475 535 554 598 689 716 783 810 861 891 897 902 927 929 933 1004 1093 1095 1122 1126 1147 1158 1298 1311 1325 1344 1347 1352 1365 1371 1419 1421 1426 1428 1437 1441 1442 1450 1488 2901 2914 2927 2932 2946 2959 2989 2995 3005 3005 3011 3013 3019 3025", "poses_and_their_eV_above_it_on_the_structures_mesh": [["C to 1 Co and 1 Si; N to 1 Co and 1 Si; N to 2 Si", 0.0], ["C to 2 Si; N to 1 Co and 1 Si (×2)", 0.02], ["C to 1 Co and 1 Si; N to 1 Co and 1 Si; N to 2 Si", 0.03], ["C to 1 Co and 1 Si; N to 1 Co and 1 Si; N to 2 Si", 0.07]], "structure_Å": "C1 0.00 0.00 0.95; C2 1.29 -0.23 1.30; N3 1.85 -1.57 1.39; C4 1.86 -2.07 2.83; H5 2.07 -1.17 3.42; C6 2.95 -3.08 3.13; H7 2.74 -4.06 2.67; H8 3.01 -3.23 4.22; H9 3.93 -2.74 2.77; C10 0.48 -2.58 3.24; H11 0.22 -3.49 2.67; H12 -0.30 -1.82 3.05; H13 0.47 -2.83 4.31; N14 2.20 0.92 1.26; C15 2.65 1.62 2.53; H16 2.96 2.61 2.17; C17 1.48 1.80 3.48; H18 1.79 2.43 4.33; H19 0.62 2.28 2.99; H20 1.13 0.83 3.89; C21 3.87 0.97 3.18; H22 4.71 0.90 2.47; H23 3.66 -0.05 3.55; H24 4.19 1.58 4.03; Co(s) -0.96 1.35 0.02; Si(s) -1.13 -1.11 0.01; Co(s) 3.42 -1.80 0.05; Si(s) 1.23 -2.68 0.00; Si(s) 1.20 2.06 -0.02; Si(s) 3.48 0.50 -0.10"}, "run_times": ["a search for a fragment's poses with the learned potential PET-MAD (144 atoms): 1,366 s on 16 vCPUs (AMD EPYC).", "relaxations with a learned potential, and not DFT (144 atoms): 43 s on one shared H100.", "rev-vdW-DF2 relaxation of a slab, 5 runs (120 to 144 atoms): 55 to 864 s each on 16 vCPUs (AMD EPYC, Intel Xeon).", "rev-vdW-DF2 single point on a slab, with a search for lower electronic states, 4 runs (120 to 144 atoms): 35 to 689 s each on 16 vCPUs (AMD EPYC, Intel Xeon).", "r²SCAN+rVV10 single point on a slab, with a search for lower electronic states, 2 runs (120 to 144 atoms): 339 to 415 s each on 16 vCPUs (Intel Xeon).", "optB88-vdW single point on a slab, with a search for lower electronic states, 2 runs (120 to 144 atoms): 44 to 52 s each on 16 vCPUs (AMD EPYC).", "RPBE single point on a slab, with a search for lower electronic states, 2 runs (120 to 144 atoms): 28 to 92 s each on 16 vCPUs (AMD EPYC, Intel Xeon).", "rev-vdW-DF2 force constants of an adsorbate by finite differences in the DFT code, 4 runs (144 atoms): 935 to 1,666 s each on 16 vCPUs (AMD EPYC, Intel Xeon)."]}